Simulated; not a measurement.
{"formula": "Cu3AuF8", "space_group": "P-1", "property": "orbital make-up of the electronic states", "method": {"name": "r²SCAN+U (U = 3 eV on Cu), with Löwdin's projections of the states", "program": "our DFT code", "known_error": "In our tests on eleven compounds of Cr to Ni, VASP's U, which acts on other orbitals than our DFT code's, gave the d states 1 to 9 points more of the valence edge, in one made the lowest empty state another band's, and moved the d states' centre up by up to 0.4 eV and the anion's p down by up to 0.6 in the five where those were compared, while another choice of orbitals often changes a share by 10 to 60% of itself."}, "notes": ["Our DFT code projects the states on free atoms' orbitals, made orthogonal by Löwdin's method, and our own script averages over energy, so counts and shares are approximate.", "A shell's centre is the mean energy of the middle 80% of its filled states, over all its element's atoms, and its marks are the means around their 10% and 90% points. Its count includes its share of the bonds, so a formally empty shell has one too.", "What a shell has below the lowest energy that is counted, as in the 2s bands of N, O and F, is left out, so its count can be short.", "Energies are from the valence-band top, and states are counted down to −12 eV. A shell may have gaps between its marks, so its centre is a mean and needn't be a level. Weight in a distant band can pull a mark far out, and the centre too.", "The U lowers the filled states of the shell that it acts on and raises the empty ones, so these figures depend on its size.", "The shares of the highest filled and the lowest empty state are means over any states that are degenerate with them. Those within 0.3 eV can differ, since a flatter band nearby can outweigh that state.", "The rest of the states lies in shells that aren't named, such as most elements' outer s, or in no orbital, as between the atoms. Most metals' empty p shells aren't projected on, so their neighbours' counts and shares take in part of that weight.", "These states are calculated without spin–orbit coupling, which would split Au 5d.", "The remaining notes are on the crystal's structure and ground state.", "With spin–orbit coupling a gap in r²SCAN+U is usually too narrow, so it needn't be nearer the real one than the gap without.", "r²SCAN+U can choose the wrong magnetic order, or give one to a crystal that really has none.", "Where Cu is beyond divalent, the gap and the moments can be false: r²SCAN with a U gave both to LaCuO₃, whose films are paramagnetic metals (Wang et al., arXiv:2504.07369, 2025)."], "caution": "The crystal's structure or ground state is in some doubt; see the notes after the results.", "values": {"filled_shells": {"Cu 3d": {"electrons_per_atom": 9.1, "centre_eV": -4.02, "lower_mark_eV": -6.6, "upper_mark_eV": -2.2}, "Au 5d": {"electrons_per_atom": 9.1, "centre_eV": -2.39, "lower_mark_eV": -5.7, "upper_mark_eV": -0.9}, "F 2p": {"electrons_per_atom": 5.7, "centre_eV": -4.38, "lower_mark_eV": -6.5, "upper_mark_eV": -2.1}}, "shares_within_0.3_eV_of_the_valence_band_top_percent": {"Au 5d": 50, "F 2p": 40, "Cu 3d": 6, "the rest": 5}, "shares_within_0.3_eV_of_the_conduction_band_bottom_percent": {"Cu 3d": 38, "Au 5d": 33, "F 2p": 25, "the rest": 4}, "shares_of_the_highest_filled_state_percent": {"Au 5d": 51, "F 2p": 42, "Cu 3d": 2, "the rest": 5}, "shares_of_the_lowest_empty_state_percent": {"Au 5d": 63, "F 2p": 29, "Cu 3d": 1, "the rest": 7}}, "structure": {"cell": {"a": 5.392, "b": 5.345, "c": 5.976, "alpha": 105.6, "beta": 87.63, "gamma": 106.86}, "sites": [["Cu", "1a", 0, 0, 0], ["Cu", "2i", 0.2622, 0.5313, 0.8442], ["Au", "1f", -0.5, 0, 0.5], ["F", "2i", 0.1576, 0.7697, 0.1106], ["F", "2i", 0.2082, 0.7735, 0.6823], ["F", "2i", 0.3006, 0.2861, 0.5629], ["F", "2i", 0.3106, 0.2921, 0.0273]], "relaxed_in": "r²SCAN+U (U = 3 eV on Cu)", "starting_structure": "a calculated one from the Alexandria database"}, "ground_state": {"method": "r²SCAN+U", "program": "our DFT code", "energy_above_hull_meV_per_atom": 65, "magnetic_order": "antiferromagnetic"}, "notes_on_the_results": {"notes": ["The remaining notes are on the crystal's structure and ground state.", "The crystal's relaxation moved far from the starting structure.", "The electrons with a U may settle in several states, and this is the lowest that a search found in this cell.", "The ground state's band edges weren't searched for again with spin–orbit coupling, so its gap with that may be too wide.", "The crystal has moments on Au, which has no U, and in our tests on such compounds the gap in r²SCAN+U was typically a third of HSE06's."]}, "run_times": {"this_property": ["Our DFT code, r²SCAN+U single point with density of states (24 atoms, 80 k-points, 616-point k-mesh for the density of states, spin-polarised): 2.0 min on 16 vCPUs (AMD EPYC)."]}}